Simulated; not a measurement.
{"formula": "HoPt3", "space_group": "Pm-3m", "property": "relaxed structure and ground state", "method": {"name": "r²SCAN+D3", "program": "our DFT code", "in_general": "The crystal is relaxed with density functional theory in our DFT code, a plane-wave PAW code, using r²SCAN+D3, with spin. That is r²SCAN, a meta-GGA functional, with the D3(BJ) correction for dispersion forces. DFT starts from a learned potential's guess (PET-MAD or PET-OMat) where that lies near the starting structure, and from the starting structure too where the guess goes far. A few collinear magnetic orders are tried wherever a moment survives, and the relaxation keeps the starting symmetry unless such an order lowers it. All this is at 0 K, for perfectly ordered crystals, without zero-point energy, spin–orbit coupling or a Hubbard U. D3 adds an attraction between pairs of atoms, whose strength goes by their elements and their numbers of neighbours. It is used with Becke–Johnson damping and without its three-body term. D4 has one, but its pair terms differ too, since they depend on charges and have other fitted numbers. In the binding between layers, chains or molecules, that difference outweighed the triples in about half of 38 crystals that we compared. For some elements the pairs' strength can change abruptly with the number of neighbours, which put steps of up to 75 meV per atom in the energies of their measured crystals as we scaled the cells. Such steps turned up with Cr, Mn, Fe, Co, Ni, Ge, Mo, Tc, Ru, Pd, In, Sn, W, Re, Tl and Pb, though seldom with some of them.", "caveats": ["Holding 4f in the core leaves false steps in formation energy. Beyond La's own error against measurement, our sesquioxides in plain r²SCAN are bound too weakly by 0.4 eV for each Pr, 0.25 for Nd and 0.1 for Sm, and too strongly by up to 0.1 for Tb to Er and 0.2 for Tm.", "The steps are smaller in alloys. The energy above competing phases mostly cancels these steps. A frozen 4f shell overstates the lanthanides' contraction. In our r²SCAN tests against measured cells, insulators' volumes were typically 2% too large with Pr or Nd and 1 to 2% too small with Dy to Tm, against 0.5% too large with Y, La or Lu.", "Our PAW files hold the 4f electrons of Ho in the core, as those of a trivalent ion, so its 4f moments and levels are left out unless a method treats that shell by name."]}, "notes": ["Ho is calculated as trivalent, with its 4f electrons held in the core, so their moment and levels are left out. Its PAW file is pslibrary's, regenerated by Quantum ESPRESSO 7.5's atomic code with an added f projector that was set by agreement with VASP.", "Holding 4f in the core leaves false steps in formation energy. Beyond La's own error against measurement, our sesquioxides in plain r²SCAN are bound too weakly by 0.4 eV for each Pr, 0.25 for Nd and 0.1 for Sm, and too strongly by up to 0.1 for Tb to Er and 0.2 for Tm. Gd's and Lu's, with 4f in the valence, are 0.15 and 0.2 too weak on that scale. The steps are smaller in alloys. The energy above competing phases mostly cancels these steps. A frozen 4f shell overstates the lanthanides' contraction. In our r²SCAN tests against measured cells, insulators' volumes were typically 2% too large with Pr or Nd and 1 to 2% too small with Dy to Tm, against 0.5% too large with Y, La or Lu."], "structure": {"cell": {"a": 4.055}, "sites": [["Ho", "1a", 0, 0, 0], ["Pt", "3c", 0, 0.5, 0.5]], "relaxed_in": "r²SCAN+D3", "starting_structure": "a measured one from the Crystallography Open Database", "before_relaxation": {"space_group": "Pm-3m", "cell": {"a": 4.058}, "sites": [["Ho", "1a", 0, 0, 0], ["Pt", "3c", 0, 0.5, 0.5]]}}, "values": {"volume_Å3_per_atom": 16.67, "density_g_per_cm3": 18.69, "formation_energy_eV_per_atom": -1.142, "band_gap_eV": 0.0, "magnetic_order_without_4f_moments": "none"}, "measured": ["Measured at an unlisted temperature: a = 4.058 Å (Moriarty et al., Acta Crystallographica 19, 285, 1965; COD 2310228). The relaxed volume is 0.2% smaller."], "notes_on_the_results": {"notes": ["Relaxed HoPt₃: space group Pm-3m, 4 atoms in the primitive cell, 16.67 Å³ per atom, 18.69 g/cm³", "Neighbours: Ho has 12 Pt at 2.87 Å [cuboctahedron]. Pt has 4 Ho at 2.87 Å and 8 Pt at 2.87 Å [cuboctahedron].", "Formation energy: −1.142 eV per atom, from hcp Ho (space group P6_3/mmc, with weak ferromagnetic 5d moments in r²SCAN+D3) and fcc Pt (space group Fm-3m).", "Magnetism: no moments. No lower state came from starting with parallel spins. Ho's 4f moment is left out, since its 4f electrons are held in the core.", "Band gap (r²SCAN+D3): none, so it is a metal. The density of states at the Fermi level, averaged over about 0.1 eV, is 0.70 per eV per atom."]}, "run_times": {"this_calculation": ["Our DFT code, r²SCAN+D3 single point, 4 runs (4 atoms): from 5 s (500 k-points, light settings) to 7 s (500 k-points, spin-polarised, light settings) on 4 vCPUs (Intel Xeon), summing to 24 s.", "Our DFT code, r²SCAN+D3 relaxation, 2 runs (4 atoms): 21 s (9×9×9 k-mesh, 5 steps) and 43 s (3,456 k-points, 4 steps) on 4 vCPUs (Intel Xeon).", "Our DFT code, r²SCAN+D3 single point with band energies (4 atoms, 686 k-points, bands at 140 k-points): 7 s on 4 vCPUs (Intel Xeon).", "s-dftd3, D3 dispersion energies at several volumes (4 atoms): 1 s on 4 vCPUs (AMD EPYC).", "Together these used 6.4 vCPU-minutes."]}}